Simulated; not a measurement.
{"formula": "NdIrIn2", "space_group": "Cmcm", "property": "orbital make-up of the electronic states", "method": {"name": "r²SCAN, with Löwdin's projections of the states", "program": "our DFT code", "known_error": "In our tests on 61 crystals, our DFT code and VASP agreed within 0.05 eV on a centre and 1 point on a share nine times in ten, but another choice of orbitals often changes a share by 10 to 60% of itself, and typically moves a centre by 0.1 eV, or by 0.3 for an early metal's d and 0.7 for a metal's p."}, "notes": ["Our DFT code projects the states on free atoms' orbitals, made orthogonal by Löwdin's method, and our own script averages over energy, so counts and shares are approximate.", "A shell's centre is the mean energy of the middle 80% of its filled states, over all its element's atoms, and its marks are the means around their 10% and 90% points. Its count includes its share of the bonds, so a formally empty shell has one too.", "Energies are from the Fermi level, and states are counted down to −12 eV, or −17 for Nd 5d, In 5s and In 5p. A shell may have gaps between its marks, so its centre is a mean and needn't be a level. Weight in a distant band can pull a mark far out, and the centre too.", "Densities of states are of both spins, and are converged to about 5%, except beside narrow peaks and in dips. Those at the Fermi level are averaged over about 0.1 eV, so beside a steep edge they take in its tail.", "The rest of the states lies in shells that aren't named, such as most elements' outer s, or in no orbital, as between the atoms. Most metals' empty p shells aren't projected on, so their neighbours' counts and shares take in part of that weight.", "The d shell of Nd is wide enough to take in part of the neighbours' states, so its weight in the filled states and at the Fermi level can be too high.", "These states are calculated without spin–orbit coupling, which would split In 5p and Ir 5d.", "The remaining notes are on the crystal's structure and ground state.", "Nd is calculated as trivalent, with its 4f electrons held in the core, so their moment and levels are left out. Its PAW file is pslibrary's, regenerated with an added f projector that was set by agreement with VASP.", "The ground state's values with spin–orbit coupling are our DFT code's without it, plus the changes that VASP finds in r²SCAN, since our DFT code can't add it with our PAW files that hold 4f electrons in the core."], "values": {"filled_shells": {"Nd 5d": {"electrons_per_atom": 2.1, "centre_eV": -2.59, "lower_mark_eV": -6.2, "upper_mark_eV": -0.4}, "Ir 5d": {"electrons_per_atom": 8.1, "centre_eV": -2.39, "lower_mark_eV": -3.9, "upper_mark_eV": -1.1}, "In 5s": {"electrons_per_atom": 1.1, "centre_eV": -6.09, "lower_mark_eV": -8.3, "upper_mark_eV": -2.2}, "In 5p": {"electrons_per_atom": 2.1, "centre_eV": -3.0, "lower_mark_eV": -6.7, "upper_mark_eV": -0.5}}, "states_at_the_fermi_level_per_eV_per_atom": 0.61, "mean_states_per_eV_per_atom_in_ranges_from_the_fermi_level": {"−1.5 to 0 eV": 0.59, "−0.3 to 0 eV": 0.52, "0 to 0.3 eV": 0.64, "0 to 1.5 eV": 0.4}, "shares_at_the_fermi_level_percent": {"In 5p": 36, "Nd 5d": 35, "Ir 5d": 17, "In 5s": 4, "the rest": 8}, "states_at_the_fermi_level_per_eV_per_atom_of_its_element": {"Nd 5d": 0.85, "Ir 5d": 0.41, "In 5s": 0.052, "In 5p": 0.43}}, "structure": {"cell": {"a": 4.402, "b": 10.41, "c": 7.951}, "sites": [["Nd", "4c", 0, 0.0694, 0.25], ["Ir", "4c", 0, 0.7817, 0.25], ["In", "8f", 0, 0.3539, 0.0517]], "relaxed_in": "r²SCAN", "starting_structure": "a calculated one from the Materials Project"}, "ground_state": {"method": "r²SCAN", "program": "our DFT code", "energy_above_hull_meV_per_atom": 0, "magnetic_order_without_4f_moments": "none"}, "notes_on_the_results": {"notes": ["Within 1.5 eV of the Fermi level the density of states, per eV and atom and averaged over about 0.1 eV, is highest (0.72) at −1.20 eV. Within 1.5 eV of the Fermi level it is lowest (0.18) at +1.05 eV."]}, "run_times": {"this_property": ["Our DFT code, r²SCAN single point with density of states (8 atoms, 405 k-points, 2,304-point k-mesh for the density of states): 30 s on 16 vCPUs (AMD EPYC)."]}}